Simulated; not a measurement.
{"formula": "Zr3Co2CuAl3", "space_group": "P-62m", "property": "magnetic moments under pressure", "method": {"name": "r²SCAN, from cells of slightly less and more volume with the shape and atoms relaxed, at 0 K", "program": "dft", "known_error": "In our tests of r²SCAN on three strongly magnetic metals, the net moment's fall with pressure was within 12% of the measured one in two of them, but three times too small in YFe₂, and in 29 crystals whose d ln m/d ln V was 1 or more, another meta-GGA found no magnetic order in half, and typically differed by a factor of two in the rest."}, "notes": ["The remaining notes are on the crystal's structure and ground state.", "r²SCAN can give a metal moments that are too large, or that the real one lacks, and can choose the wrong order."], "values": {"log_moment_slope_with_log_volume": 1.98, "hydrostatic_bulk_modulus_GPa": 137}, "structure": {"cell": {"a": 7.062, "c": 3.348}, "sites": [["Zr", "3f", 0.4072, 0, 0], ["Co", "2d", "1/3", "2/3", 0.5], ["Cu", "1a", 0, 0, 0], ["Al", "3g", 0.7426, 0, 0.5]], "relaxed_in": "r²SCAN", "starting_structure": "a calculated one from the Open Quantum Materials Database"}, "ground_state": {"method": "r²SCAN", "program": "dft", "energy_above_hull_meV_per_atom": 0, "magnetic_order": "antiferromagnetic"}, "notes_on_the_results": {"notes": ["With 2% less and more volume (steps of 0.02 in ln V), and the shape and atoms relaxed, in the same magnetic order, the pressure changes by +2.85 and −2.63 GPa, which is a bulk modulus of 137 GPa. Each 1% of volume changes a by 0.34% and c by 0.33%.", "The integral of the spin density's size, which is 0.36 μB per atom, changes by −4.01% when squeezed and by +3.90% when stretched, so d ln m/d ln V is 1.98."]}, "run_times": {"this_property": ["r²SCAN relaxation in a fixed cell, 7 runs (9 atoms, 735 k-points, spin-polarised): from 10 s to 24 s (both of those: 1 step) on 16 vCPUs, summing to 2.1 min."]}}